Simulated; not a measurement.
{"formula": "YFe2GeSi", "space_group": "I4mm", "property": "magnetic ground state among collinear orders", "method": {"name": "r²SCAN", "program": "dft", "known_error": "On metals of V to Ni other than oxides and halides in our tests, it told rightly whether a magnet has a net moment or is an antiferromagnet in 82 of 96, made strong magnets' net moments 14% too large on average, and gave moments to 13 of 22 that have no magnetic order. Its competing phases and elements may have used any of our builds. Put on one zero, their energies agreed within 0.13 meV per atom in nine of ten, but about one magnetic run in fifty ended in another state."}, "notes": ["The moments are spins alone, and a site's is that within a sphere whose radius is about 0.4 of its atom's shortest bond.", "The polarisation is averaged over about 0.1 eV.", "Moments that are too large can reverse the polarisation's sign, as they do in iron.", "r²SCAN puts the magnetic metals Cr, Fe and Co too low in energy beside many of their compounds, so one that has been made can seem unstable, most of all where that element is among its competing phases.", "In our tests r²SCAN made most magnetic metals' net moments too large, a few by over half. A weak moment can be several times too large, and even a large one may not be real."], "caution": "Some of these results are doubtful; see the notes after them.", "values": {"magnetic_order": "ferromagnetic", "kind_of_order_is_decided_in_this_method": true, "net_moment_μB_per_formula_unit": 5.13, "magnetisation_T": 0.74, "site_moments_μB": {"Fe": 2.67, "Ge": -0.05, "Si": -0.06}, "spin_polarisation_at_fermi_level_percent": 11, "list_of_orders": [{"order": "parallel spins", "energy_meV_per_magnetic_atom": 0}, {"order": "spins opposed in none of the Fe–Fe pairs at 2.75 Å and half at 5.33 Å", "energy_meV_per_magnetic_atom": 19.5}, {"order": "spins opposed in none of the Fe–Fe pairs at 2.75 Å and all at 5.33 Å", "energy_meV_per_magnetic_atom": 39}, {"order": "spins opposed in half of the Fe–Fe pairs at 2.75 Å and all at 5.33 Å", "energy_meV_per_magnetic_atom": 151}, {"order": "spins opposed in all of the Fe–Fe pairs at 2.75 Å and none at 5.33 Å", "energy_meV_per_magnetic_atom": 216}]}, "structure": {"cell": {"a": 3.891, "c": 10.663}, "sites": [["Y", "2a", 0, 0, 0], ["Fe", "4b", 0, 0.5, 0.2426], ["Ge", "2a", 0, 0, 0.3844], ["Si", "2a", 0, 0, 0.6129]], "relaxed_in": "r²SCAN", "starting_structure": "a calculated one from the Open Quantum Materials Database"}, "ground_state": {"method": "r²SCAN", "program": "dft", "energy_above_hull_meV_per_atom": 8}, "notes_on_the_results": {"notes": ["By their coarse meshes of k-points, the list's energies can be several meV off.", "This is the lowest state found from 15 collinear starts. The list's distances and energies, per Fe, are from rougher runs with fewer k-points, on the structure relaxed from parallel spins. With the two compared states relaxed and with the full k-points, the best other state of short period (spins opposed in none of the pairs at 2.75 Å and all at 5.33 Å) lies 37 meV per Fe higher. An order that turns over less often, as with two layers up and two down, or unevenly, as with one spin in four, lies closer to parallel spins, at +18.7 meV per Fe with the full k-points, but isn't counted as the best other state. The list leaves out further states, from +167 up."]}}